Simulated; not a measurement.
{"formula": "Cu12AuGa3", "space_group": "P4/mmm", "property": "orbital make-up of the electronic states", "method": {"name": "r²SCAN, with Löwdin's projections of the states", "program": "our DFT code", "known_error": "In our tests on 61 crystals, our DFT code and VASP agreed within 0.05 eV on a centre and 1 point on a share nine times in ten, but another choice of orbitals often changes a share by 10 to 60% of itself, and typically moves a centre by 0.1 eV, or by 0.3 for an early metal's d and 0.7 for a metal's p."}, "notes": ["Our DFT code projects the states on free atoms' orbitals, made orthogonal by Löwdin's method, and our own script averages over energy, so counts and shares are approximate.", "A shell's centre is the mean energy of the middle 80% of its filled states, over all its element's atoms, and its marks are the means around their 10% and 90% points. Its count includes its share of the bonds, so a formally empty shell has one too.", "Energies are from the Fermi level, and states are counted down to −12 eV, or −17 for Ga 4s and Ga 4p. A shell may have gaps between its marks, so its centre is a mean and needn't be a level. Weight in a distant band can pull a mark far out, and the centre too.", "Densities of states are of both spins, and are converged to about 5%, except beside narrow peaks and in dips. Those at the Fermi level are averaged over about 0.1 eV, so beside a steep edge they take in its tail.", "The rest of the states lies in shells that aren't named, such as most elements' outer s, or in no orbital, as between the atoms. Most metals' empty p shells aren't projected on, so their neighbours' counts and shares take in part of that weight.", "These states are calculated without spin–orbit coupling, which would split Au 5d."], "values": {"filled_shells": {"Cu 3d": {"electrons_per_atom": 9.8, "centre_eV": -3.26, "lower_mark_eV": -4.7, "upper_mark_eV": -2.1}, "Au 5d": {"electrons_per_atom": 9.7, "centre_eV": -5.23, "lower_mark_eV": -6.5, "upper_mark_eV": -2.4}, "Ga 4s": {"electrons_per_atom": 1.4, "centre_eV": -7.2, "lower_mark_eV": -10.1, "upper_mark_eV": -1.5}, "Ga 4p": {"electrons_per_atom": 2.8, "centre_eV": -4.15, "lower_mark_eV": -7.7, "upper_mark_eV": -0.6}}, "states_at_the_fermi_level_per_eV_per_atom": 0.27, "mean_states_per_eV_per_atom_in_ranges_from_the_fermi_level": {"−1.5 to 0 eV": 0.33, "−0.3 to 0 eV": 0.3, "0 to 0.3 eV": 0.27, "0 to 1.5 eV": 0.25}, "shares_at_the_fermi_level_percent": {"Ga 4p": 31, "Cu 3d": 27, "Ga 4s": 6, "Au 5d": 2, "the rest": 35}, "states_at_the_fermi_level_per_eV_per_atom_of_its_element": {"Cu 3d": 0.097, "Au 5d": 0.082, "Ga 4s": 0.082, "Ga 4p": 0.45}}, "structure": {"cell": {"a": 3.69, "c": 14.541}, "sites": [["Cu", "1a", 0, 0, 0], ["Cu", "1b", 0, 0, 0.5], ["Cu", "2g", 0, 0, 0.2553], ["Cu", "4i", 0, 0.5, 0.1316], ["Cu", "4i", 0, 0.5, 0.3772], ["Au", "1c", 0.5, 0.5, 0], ["Ga", "1d", 0.5, 0.5, 0.5], ["Ga", "2h", 0.5, 0.5, 0.2526]], "relaxed_in": "r²SCAN", "starting_structure": "a calculated one from the Alexandria database"}, "ground_state": {"method": "r²SCAN", "program": "our DFT code", "energy_above_hull_meV_per_atom": 10, "magnetic_order": "none"}, "notes_on_the_results": {"notes": ["Within 1.5 eV of the Fermi level the density of states, per eV and atom and averaged over about 0.1 eV, is highest (0.39) at −0.95 eV. Within 1.5 eV of the Fermi level it is lowest (0.21) at +1.30 eV."]}, "run_times": {"this_property": ["Our DFT code, r²SCAN single point with density of states (16 atoms, 300 k-points, 1,620-point k-mesh for the density of states): 44 s on 16 vCPUs (Intel Xeon)."]}}